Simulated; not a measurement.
{"formula": "VW3", "space_group": "Fm-3m", "property": "surface energy and work function", "of": {"face": "(1 1 1)", "termination": "half a plane of V, with W at 0.90 Å beneath it as cut"}, "method": {"name": "r²SCAN on a slab", "program": "dft", "known_error": "In our r²SCAN tests, work functions were 0.2 eV too low on average and up to 0.7 (37 faces of 16 crystals), and five elements' mean surface energies within 21% of measurement; compounds' are untested."}, "notes": ["The surface stress is rough: in our test on one face of a metal, it went from 0.8 to 1.9 N/m with the mesh and the thickness.", "The cut leaves half of one plane on each side, and a face that ends in a whole plane can have very different values.", "The cut breaks 41.5 V–W (2.70 to 3.12 Å) and 29.6 W–W (2.70 to 3.12 Å) bonds per nm², for the two new faces together.", "The slab is bare and stoichiometric. A learned potential (PET-OMat) chose its cut and starting positions, from which r²SCAN relaxed it. A reconstruction may have been missed, and no other thickness was tried.", "The values leave out spin–orbit coupling."], "values": {"surface_energy_J_per_m2": 3.8, "work_function_eV": 4.0, "tensile_surface_stress_averaged_over_directions_N_per_m": 1.5, "outer_atoms_move_out_from_slab_middle_A": {"V": -0.31}}, "structure": {"cell": {"a": 6.244}, "sites": [["V", "4a", 0, 0, 0], ["W", "4b", 0.5, 0.5, 0.5], ["W", "8c", 0.25, 0.25, 0.25]], "relaxed_in": "r²SCAN", "starting_structure": "a calculated one from the Open Quantum Materials Database", "slab": {"atoms": 32, "thickness_A": 14.4, "surface_cell": {"a": 4.42, "b": 7.65, "gamma": 90.0}}}, "ground_state": {"method": "r²SCAN", "program": "dft", "energy_above_hull_meV_per_atom": 0, "magnetic_order": "none"}, "notes_on_the_results": {"notes": ["Another cut of this face gives 3.77 J/m², as the mean of its two sides."]}, "run_times": {"this_property": ["The learned potential PET-OMat, first guess at the structure, which DFT may not use (4 atoms): 4 s on 4 vCPUs (AMD EPYC).", "The learned potential PET-OMat, screening and relaxations of candidate slabs, 3 runs (at most 112 atoms): from 22 s (1 face) to 41 s (8 faces) on 16 vCPUs, summing to 88 s.", "r²SCAN relaxation in a fixed cell (28 atoms, 54 k-points, cell with vacuum, 5 steps): 86 s on 4 vCPUs (Intel Xeon 6975P-C).", "r²SCAN single point, 3 runs: from 16 s (4 atoms, 3,042 k-points) to 1.7 min (28 atoms, 117 k-points, cell with vacuum) on 4 vCPUs (Intel Xeon 6975P-C), summing to 2.6 min.", "r²SCAN relaxation in a fixed cell, 4 runs (cell with vacuum): from 23 s (16 atoms, 81 k-points, 6 steps) to 78 s (40 atoms, 36 k-points, 7 steps) on 16 vCPUs, summing to 3.0 min.", "r²SCAN single point, 5 runs: from 29 s (20 atoms, 169 k-points, cell with vacuum) to 88 s (32 atoms, 104 k-points, cell with vacuum) on 16 vCPUs (Intel Xeon), summing to 4.6 min.", "r²SCAN single point, 2 runs: 51 s (4 atoms, 3,549 k-points) and 83 s (8 atoms, 1,701 k-points) on 4 vCPUs (Intel Xeon).", "Together these used 2.9 vCPU-hours.", "These runs were for 5 cuts of its faces together."]}}